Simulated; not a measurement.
{"material": "amorphous W₆₄Nb₃₆", "family": "amorphous metals", "design": {"base": "W", "second": "Nb", "second_percent": 36, "third": null, "third_percent": 0, "fourth": null, "fourth_percent": 0}, "nominal_atomic_percent": {"Nb": 36.0, "W": 64.0}, "method": "One cell of this glass, which learned potentials quenched from the melt and DFT then relaxed. One cell's values scatter about the glass's. So fast a quench leaves more disorder than a real glass has, and the composition may really crystallise or unmix. VASP then calculated the cells in r²SCAN at one k-point, without spin. A cell counts as relaxed if no force is over 0.15 eV/Å. For the moduli, our DFT code relaxed the atoms of this cell further, to a tolerance of 0.01 eV/Å, in r²SCAN at one k-point, at VASP's volume and with spin treated as in VASP. No atom moved by more than 0.05 Å. Our DFT code then relaxed the atoms again under each of six strains, at ±1%. A cell gives no moduli if an atom then moves by over 0.15 Å. One k-point is coarse for a metal, so a finer mesh could move the moduli either way. The moduli are Voigt's averages, an upper bound. Neighbours are counted within the mean of their solid-angle shells, and their means are over the atoms. The mean bond length averages each kind of bond's median. The formation energy is from the elements' crystals and molecules, whose runs had their own cutoff and k-meshes, with no correction.", "check_against_measurements": {"summary": "Against measurements on amorphous metals, this method's mean error, and its root-mean-square error in a change, were: density 3% high and 9% (31 cases); Young's modulus 9% low and 17% (58 cases, and 2 with no value). Over amorphous materials of all sorts, they were 1% high and 2% for 50 bond lengths, and 1% high and 13% for 53 coordination numbers. No formation energy or thermal conductivity was compared. Magnetisations were compared almost only for alloys rich in Fe, Co and Ni. The spins start parallel, so a dilute alloy can keep a moment here and really be no ferromagnet, as Co₄₅Y₅₅ did, with 0.12 T. Moduli for which DFT relaxed the atoms under strain, as here, weren't compared with measurements. In those that were, a learned potential proposed how the atoms shift, which relaxes them less fully, and so gives stiffer values. So this record's method is probably further below measured moduli, on average, than that comparison shows.", "properties": {"density": {"bar": "missed, with an error in a change of 9%, against a bar of 5.5% and 80% for predicting no change", "least_change_taken_as_resolved": "10%"}, "Young's modulus": {"bar": "unchecked", "least_change_taken_as_resolved": "22%"}}}, "atoms_in_the_cell": {"Nb": 36, "W": 64}, "density_g_per_cm3": 14.599, "youngs_modulus_gpa": 156.218, "mean_coordination": 12.98, "mean_bond_length_angstrom": 2.935, "formation_energy_ev_per_atom": 0.279, "bulk_modulus_gpa": 232.059, "shear_modulus_gpa": 56.283, "failures": [], "structure_from_the_learned_potential": {"cubic_cell_side_angstrom": 11.963, "positions_angstrom": {"Nb": [[11.126, 10.125, 6.167], [2.396, 11.855, 9.557], [2.779, 4.25, 3.626], [4.089, 2.415, 10.469], [5.203, 5.818, 7.309], [0.961, 4.281, 1.236], [1.112, 10.299, 11.464], [1.561, 2.859, 5.933], [8.907, 1.014, 0.026], [7.4, 0.671, 2.519], [6.401, 7.864, 11.427], [0.22, 5.289, 4.534], [6.1, 1.421, 5.119], [3.702, 1.166, 7.403], [0.188, 0.738, 7.167], [8.649, 9.947, 1.335], [11.376, 11.684, 1.104], [0.161, 4.893, 7.4], [9.993, 1.313, 2.734], [9.954, 5.868, 8.819], [3.31, 9.156, 1.477], [5.569, 6.862, 2.179], [3.364, 8.348, 6.429], [7.09, 10.669, 4.332], [5.261, 5.236, 9.886], [7.26, 10.005, 9.069], [10.116, 10.06, 3.636], [10.565, 5.726, 0.079], [7.685, 8.095, 3.889], [1.437, 1.697, 11.853], [2.505, 5.793, 5.989], [1.88, 10.665, 6.702], [2.426, 6.386, 8.95], [9.792, 8.636, 8.244], [8.33, 6.682, 1.328], [5.94, 9.89, 1.534]], "W": [[10.307, 4.495, 2.822], [3.202, 3.998, 8.188], [7.875, 5.465, 10.995], [0.662, 8.398, 4.794], [1.995, 11.92, 2.029], [5.889, 1.586, 0.671], [0.644, 2.246, 2.952], [6.862, 2.894, 10.639], [3.1, 1.314, 4.368], [8.346, 2.857, 4.048], [2.846, 7.342, 3.678], [0.029, 10.396, 8.809], [3.87, 7.233, 11.454], [9.637, 11.581, 7.905], [10.255, 7.319, 5.631], [2.305, 8.967, 9.274], [1.321, 6.938, 11.656], [2.77, 4.468, 11.115], [8.999, 8.054, 10.861], [7.839, 6.618, 6.377], [3.413, 2.55, 1.521], [1.386, 2.445, 9.065], [8.472, 9.564, 6.267], [4.527, 11.075, 5.54], [10.901, 8.635, 0.633], [3.264, 5.743, 1.538], [0.722, 6.691, 2.23], [8.24, 3.57, 1.27], [4.97, 8.984, 3.902], [9.557, 4.623, 6.012], [5.809, 2.741, 7.961], [4.434, 10.459, 8.059], [0.113, 4.276, 10.362], [4.674, 11.93, 2.837], [6.796, 4.144, 5.73], [2.559, 10.246, 4.052], [11.619, 7.882, 9.97], [7.837, 4.299, 8.401], [7.342, 7.138, 8.855], [4.266, 3.517, 5.719], [0.319, 0.019, 4.257], [5.532, 4.535, 0.509], [8.247, 1.187, 9.294], [0.54, 7.834, 7.365], [5.234, 6.177, 4.708], [7.847, 5.482, 3.7], [6.041, 8.72, 6.474], [10.898, 2.716, 0.606], [10.943, 2.6, 5.139], [6.965, 11.218, 11.442], [5.484, 0.421, 9.662], [5.586, 3.285, 3.033], [0.748, 9.37, 2.329], [6.719, 11.788, 7.134], [11.295, 0.994, 10.156], [10.539, 2.767, 8.091], [9.945, 10.596, 10.577], [4.864, 7.992, 8.97], [4.502, 9.926, 10.712], [10.318, 7.399, 2.986], [9.288, 0.276, 5.211], [3.814, 11.925, 0.157], [9.524, 3.455, 10.471], [8.376, 2.115, 6.744]]}}, "structure_relaxed_by_dft": {"cubic_cell_side_angstrom": 11.979, "positions_angstrom": {"Nb": [[11.187, 10.187, 6.156], [2.416, 11.904, 9.569], [2.81, 4.229, 3.596], [4.079, 2.396, 10.447], [5.219, 5.808, 7.288], [0.924, 4.282, 1.259], [1.105, 10.342, 11.521], [1.534, 2.903, 5.91], [8.911, 1.017, 0.026], [7.333, 0.637, 2.493], [6.436, 7.813, 11.4], [0.19, 5.236, 4.452], [6.07, 1.401, 5.135], [3.674, 1.21, 7.383], [0.282, 0.751, 7.185], [8.682, 10.036, 1.371], [11.367, 11.731, 1.121], [0.161, 4.971, 7.356], [9.943, 1.291, 2.731], [9.997, 5.882, 8.861], [3.261, 9.145, 1.454], [5.548, 6.804, 2.117], [3.397, 8.313, 6.487], [7.135, 10.695, 4.331], [5.296, 5.232, 9.892], [7.311, 10.026, 9.088], [10.123, 10.117, 3.632], [10.579, 5.732, 0.102], [7.671, 8.122, 3.865], [1.44, 1.683, 11.866], [2.52, 5.772, 5.959], [1.908, 10.614, 6.778], [2.443, 6.347, 8.968], [9.864, 8.712, 8.26], [8.342, 6.788, 1.358], [5.943, 9.823, 1.536]], "W": [[10.291, 4.491, 2.776], [3.22, 3.982, 8.187], [7.89, 5.467, 11.045], [0.649, 8.336, 4.843], [1.97, 11.903, 2.047], [5.879, 1.602, 0.643], [0.628, 2.267, 2.931], [6.867, 2.912, 10.633], [3.073, 1.293, 4.379], [8.353, 2.841, 4.066], [2.797, 7.361, 3.669], [0.064, 10.457, 8.854], [3.917, 7.215, 11.476], [9.676, 11.652, 7.932], [10.306, 7.408, 5.696], [2.348, 8.95, 9.352], [1.326, 6.872, 11.664], [2.768, 4.457, 11.148], [9.036, 8.046, 10.865], [7.876, 6.664, 6.323], [3.431, 2.508, 1.543], [1.359, 2.468, 9.069], [8.483, 9.637, 6.303], [4.522, 11.083, 5.532], [10.914, 8.643, 0.639], [3.204, 5.772, 1.521], [0.679, 6.749, 2.216], [8.245, 3.611, 1.281], [4.946, 8.963, 3.889], [9.602, 4.647, 6.023], [5.841, 2.762, 7.944], [4.43, 10.445, 8.06], [0.142, 4.3, 10.4], [4.647, 11.852, 2.839], [6.839, 4.157, 5.715], [2.511, 10.238, 4.104], [11.641, 7.938, 10.041], [7.88, 4.31, 8.372], [7.426, 7.109, 8.825], [4.295, 3.509, 5.683], [0.293, 0.165, 4.279], [5.49, 4.472, 0.503], [8.247, 1.18, 9.346], [0.585, 7.918, 7.444], [5.253, 6.208, 4.686], [7.786, 5.463, 3.654], [6.072, 8.717, 6.469], [10.895, 2.708, 0.578], [10.905, 2.611, 5.129], [6.957, 11.252, 11.501], [5.473, 0.383, 9.635], [5.626, 3.299, 2.997], [0.689, 9.424, 2.403], [6.712, 11.796, 7.149], [11.307, 0.957, 10.158], [10.612, 2.737, 8.108], [9.938, 10.603, 10.583], [4.926, 7.959, 8.995], [4.52, 9.945, 10.707], [10.281, 7.398, 3.088], [9.325, 0.3, 5.26], [3.83, 11.94, 0.164], [9.538, 3.473, 10.453], [8.391, 2.118, 6.8]]}}, "run_times": ["tight r²SCAN relaxation in our DFT code, 6 runs (100 atoms): 25 to 71 s each on 16 vCPUs (AMD EPYC).", "r²SCAN relaxations in our DFT code at a strain of each sign, 30 runs (100 atoms): 49 to 129 s each on 16 vCPUs (AMD EPYC, Intel Xeon)."]}